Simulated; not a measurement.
{"formula": "LaNiAs", "space_group": "I4_1md", "property": "Bader charges", "method": {"name": "r²SCAN, with Bader's analysis of the density", "program": "our DFT code", "known_error": "In our tests on over 100 crystals, our DFT code's and VASP's mean charges of an element differed by 0.01 e in the median, and by about 0.3 e at most, in perchlorates, where our DFT code's match a calculation with all the electrons."}, "notes": ["A Bader charge is not an oxidation state: in a salt it's usually smaller, and in an alloy it also counts how the atoms share the space.", "Our own script averages the atoms' charges, and gives any maximum of the density on a bond between two like atoms of a non-metal or metalloid to those atoms.", "Electrons between the atoms, as in an electride, count as an atom's unless the density has a maximum there."], "caution": "The crystal's structure or ground state is in some doubt; see the notes after the results.", "values": {"mean_charges_e": {"La": 1.54, "Ni": -0.4, "As": -1.14}, "mean_basin_volumes_Å3": {"La": 21.5, "Ni": 16.6, "As": 23.4}}, "structure": {"cell": {"a": 4.145, "c": 14.349}, "sites": [["La", "4a", 0, 0, 0], ["Ni", "4a", 0, 0, 0.4134], ["As", "4a", 0, 0, 0.582]], "relaxed_in": "r²SCAN", "starting_structure": "a calculated one from the Alexandria database"}, "ground_state": {"method": "r²SCAN", "program": "our DFT code", "energy_above_hull_meV_per_atom": 58, "magnetic_order": "none"}, "notes_on_the_results": {"notes": ["The remaining notes are on the crystal's structure and ground state.", "Another structure of this formula, one built by analogy with a form of LaPdAs, in space group P6_3/mmc, lies 11 meV per atom below the crystal."]}, "run_times": {"this_property": ["Our DFT code, r²SCAN single point with Bader charges (6 atoms, 800 k-points): 33 s on 4 vCPUs (AMD EPYC)."]}}